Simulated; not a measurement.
{"formula": "Ba2ScPuO6", "space_group": "P-1", "property": "refractive index and optical absorption", "method": {"name": "r²SCAN by independent particles, moved to HSE06's gap, without excitons, local fields, phonons or spin–orbit coupling", "program": "dft", "known_error": "We have no test on magnets, and in our tests on 54 other crystals with direct gaps over 1.2 eV, it missed the refractive index measured below the gap by 3% on average."}, "notes": ["Spin–orbit coupling, which is left out, splits a partly filled f shell, and may change the gap and this spectrum markedly.", "The onsets share the error of HSE06's gap. We have no test on such magnets, and in our tests on four magnetic dioxides of actinides HSE06 missed the measured gap by 0.3 eV on average.", "The remaining notes are on the crystal's structure and ground state.", "A partly filled 5f shell has several states in r²SCAN, and a calculation can end in one that is up to 0.1 eV per atom above the lowest, with another gap and another ranking of the magnetic orders. An order of the 5f electrons can distort a crystal far more here than it really does: in our tests it strained a cubic one by 3.5%.", "r²SCAN puts the filled 5f levels of plutonium too high and the empty ones too low, so the real gap may be much wider than r²SCAN's, as it was by 1.5 to 2 eV in our tests of three dioxides.", "r²SCAN can choose the wrong magnetic order, or give one to a crystal that really has none."], "caution": "Some of these results are doubtful; see the notes after them.", "structure": {"cell": {"a": 5.976, "b": 5.979, "c": 5.98, "alpha": 60.05, "beta": 60.14, "gamma": 60.25}, "sites": [["Ba", "2i", 0.2491, 0.2506, 0.2498], ["Sc", "1a", 0, 0, 0], ["Pu", "1h", 0.5, 0.5, 0.5], ["O", "2i", 0.2221, 0.7379, 0.2755], ["O", "2i", 0.2398, 0.7291, 0.7735], ["O", "2i", 0.2838, 0.2143, 0.7558]], "relaxed_in": "r²SCAN", "starting_structure": "a calculated one from the Open Quantum Materials Database"}, "values": {"refractive_index_at_long_wavelengths": 2.06, "electronic_permittivity": 4.26, "refractive_index_at_589_nm": 2.11, "birefringence_at_long_wavelengths": 0.003, "birefringence_at_589_nm": 0.005, "abbe_number": 29, "onset_of_direct_absorption_at_1_per_μm_eV": 3.81, "onset_above_band_gap_eV": 0.87, "onset_of_direct_absorption_at_10_per_μm_eV": 4.79, "direct_absorption_at_589_nm_per_μm": 0, "efficiency_of_an_ideal_solar_cell_0.5_μm_thick_by_direct_absorption_percent": 0.8}, "ground_state": {"method": "r²SCAN", "program": "dft", "energy_above_hull_meV_per_atom": 0, "magnetic_order": "antiferromagnetic"}, "notes_on_the_results": {"notes": ["Every transition is moved up by 1.71 eV, which makes the least direct gap 2.95 eV, as in HSE06. That is also its band gap, to within 0.02 eV.", "The transition across r²SCAN's least direct gap is forbidden or nearly so: its Kane energy 2|p|²/m is under 0.01 eV. The first transition at that point whose mean Kane energy is 1 eV or more lies 3.04 eV higher.", "Direct absorption that is under 1 per μm, but can still matter in a thick piece, begins at the least direct gap of 2.95 eV.", "Some polarisation reaches 1 per μm at 3.25 eV, but from 3.29 to 3.79 eV none does, and only at 3.96 eV do they all. The first polarisation lies at 5° from c and the last nearly perpendicular to the bc plane, 85° apart. In between, the strongest absorption falls back to 0.04 per μm, at 3.37 eV.", "Up to 10 eV, the mean ε₂, smoothed by 0.1 eV, has 5 peaks, of which the lowest in energy and the most prominent are 0.63 at 4.0 eV, 4.4 at 6.1 eV, 4.6 at 7.4 eV and 4.7 at 8.6 eV.", "Sunlight (AM1.5G) offers 2.2 mA/cm² above the band gap of 2.94 eV, of which a film 500 nm thick on a mirror, with no reflection at its front, absorbs 0.3. With only the radiative loss of a perfect absorber with that gap, a film's efficiency would be 0.8%. That is as uncertain as the absorption near the edge.", "The shift exceeds the gap that it corrects, so the strength of the absorption near the edge is uncertain. Where that absorption is strong, the index is uncertain too, even at long wavelengths. In a magnet one shift for all transitions is crude, and those within an ion's own shell, which colour many such crystals, are missing. With Pu, spin–orbit coupling could lower the edge by anything from almost nothing to about 1.2 eV, and no value from this spectrum is corrected for that. If p, d or f levels of Pu form a band edge, spin–orbit coupling mixes them, which can brighten a weak or forbidden transition, though not one that parity forbids, and can shrink the spread between polarisations. r²SCAN misplaces the f levels of Pu, so the transitions from or to them are unreliable.", "A weaker band lies below the main absorption, and the onset at 1 per μm may be either's.", "The remaining notes are on the crystal's structure and ground state.", "The crystal's relaxation began in space group I4/m with 10 atoms in the primitive cell, and didn't keep that symmetry.", "The ground state's moments on plutonium are the spins alone, without the orbital moments that spin–orbit coupling brings. The real moments on plutonium, and their order, may be quite different, or they may vanish."]}, "run_times": {"this_property": ["HSE06 single point with band energies (20 atoms, 24 k-points, bands at 4 k-points, spin-polarised): 30 min on 16 vCPUs (Intel Xeon).", "PBEsol+U single point, 2 runs (20 atoms, 12 k-points, spin-polarised): 29 to 63 s each on 4 vCPUs (Intel Xeon).", "PBEsol+U search for the lowest filling of the orbitals (20 atoms, 12 k-points, spin-polarised, light settings): 2.5 min on 4 vCPUs (Intel Xeon).", "HSE06 single point with band energies, with its SCF unconverged, 2 runs (20 atoms, 24 k-points, bands at 4 k-points, spin-polarised): 6.1 to 7.9 min each on 16 vCPUs (Intel Xeon).", "r²SCAN single point with independent-particle optics, with its SCF unconverged, 2 runs (20 atoms, 140 k-points, spin-polarised): 5.2 min (1 k-point for the optics, 81 empty bands) and 10 min (118 empty bands) on 16 vCPUs (Intel Xeon).", "r²SCAN single point with independent-particle optics, 2 runs (20 atoms, 140 k-points, spin-polarised): 7.0 min (1 k-point for the optics, 81 empty bands) and 25 min (118 empty bands, k·p interpolation between the k-points) on 32 vCPUs (Intel Xeon).", "Together these used 34 vCPU-hours."]}}